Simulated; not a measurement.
{"film": "amorphous In–Ga–Zn oxide (In:Ga:Zn = 1:3:2)", "defect": "one H in an oxygen vacancy", "method": "Plane-wave PAW DFT in VASP 6.6.1, with the potentials In_d, Ga_d_GW, Zn, O and H, at 450 eV, in a periodic amorphous cell of about 72 metal atoms, made self-consistent at the one k-point (¼, ¼, ¼). Each run begins with a rough one in PBEsol, which in a charged cell gives a BRMIX warning, as it starts from neutral atoms. Every run is a single point at a structure that r²SCAN relaxed in our DFT code, in a cell that a learned potential had quenched. A defect's structure is a minimum from a search about one site. It needn't be the lowest there, nor its charge the stable one. The cell has one defect for about 100 O, and a uniform background cancels any charge. Its O are matched to the perfect film's by the least movement, which also names any vacant site, and a distance from the defect is from the nearest of that site and its H. r²SCAN and LAK are meta-GGAs, and HSE06 is a screened hybrid. A quadrupole coupling, as NMR sees it, is C_Q = eQV_zz/h, where V_zz is the largest principal value in size of the electric field gradient at the nucleus, with the atoms at rest and no spin. η is that tensor's asymmetry, from 0 to 1, and near 1 the sign of C_Q means little. Q is 2.85783 for ²H, −25.58 for ¹⁷O, 772 for ¹¹⁵In, 107 for ⁷¹Ga and 122 for ⁶⁷Zn, in mb (Pyykkö, Mol. Phys. 116, 1328, 2018), the last good to 8%. The cores are frozen, so their polarisation is left out. The atoms described are any H, any hydroxyl's O, the nearest metal to any H on metal and, where electrons are trapped, the nearby metal or pair of metals whose spheres gain most s electrons in r²SCAN. Beside an H, those must also match the metals that hold the electrons in our DFT code. If that leaves no O or no metal, the most changed one is added, which is that within 4 Å whose 1s level the defect moves most, up or down. In, Ga and Zn count as bonded to O within 2.65, 2.35 and 2.5 Å, and to H within 2.45, 2.2 and 2.25, and H to O within 1.3.", "film's_making": "The film is modelled by 8 cubic, periodic and stoichiometric cells of 168 atoms, with no surface and no hydrogen of their own. A learned potential cooled each from a melt, at 10 K/ps from 1,900 to 700 K, at no pressure. r²SCAN relaxed the cells to zero pressure, though a cube keeps a shear stress of about 1 GPa, and aged them: it put a vacancy (neutral, and +2) or a proton at each O, or a hydride beside each metal atom, relaxed, undid that and relaxed again, and kept any form that was over 0.04 eV lower with no O–O or metal–metal bond. A wider search can still find lower ones. A sputtered or ALD film isn't made so, and its structure may differ.", "known_errors": "Against PySCF's r²SCAN with all electrons in 11 small molecules, the gradients at In, Ga and Zn were on average 10 to 12% too small with the usual potentials, and 2 to 4% with semicore ones, which free the next s and p shells. With either they were about 4% too small at O, and 3% too large at H. In four cells of amorphous InGaZnO₄, semicore potentials raised In's by 10%, Ga's by 9% and Zn's by 4%. No value here is corrected for that. In five defects' cells with the usual potentials, a cutoff of 600 eV or four k-points moved an element's in r²SCAN by under 1% on average. No larger cell was tried, and no second code has repeated a film.", "lab_check": "Against seven measured couplings of Zn, Ga and O in crystalline oxides and hydroxides, r²SCAN's median miss was 20%, which misses our bar of 15%, LAK's 20% and HSE06's 18%. r²SCAN's were 20 to 26% too small at three Ga, 43% at the one Zn, and up to 17% too large at three O. With semicore potentials, which we tried afterwards, its median miss was 18%. We found none at In or H, or in a film.", "series": "Quadrupole couplings: single H atoms in oxygen vacancies in amorphous In–Ga–Zn oxide (In:Ga:Zn = 1:3:2)", "cell": {"name": "cell 6, site 134", "atoms_with_no_defect": "In12 Ga36 Zn24 O96", "side_Å": 12.77, "film's_density_g/cm³": 5.48}, "charge": "+1", "hydrogen_is": "H on metal", "metals_about_the_vacant_site_in_the_perfect_film": "Ga2Zn", "atoms_within_4_Å_of_the_defect_or_described_below,_by_their_numbers_in_this_cell,_xyz_in_Å": "the vacant site: -0.15 0.16 0.18; H 167: 0.00 0.00 0.00; Ga 15: -0.59 0.25 -1.54; Ga 16: 0.61 -1.29 1.17; Zn 53: -2.19 0.53 0.80; O 107: -2.20 1.09 -1.13; O 75: -0.30 -2.63 0.45; O 138: 2.33 -0.82 1.13; O 164: -1.29 2.63 0.86; Ga 38: 0.61 2.84 0.83; O 97: 1.82 2.18 -0.43; O 159: 0.85 1.84 2.33; O 151: -1.46 -1.19 -2.22; O 146: 0.48 1.05 -2.77; O 155: -2.81 -1.27 0.38; O 93: 0.49 -1.10 3.03; O 129: -2.25 0.70 2.71; Zn 67: -1.91 -2.63 -0.76; O 99: 2.85 -0.97 -1.82; Ga 22: 1.81 2.27 -2.25; In 1: -0.40 0.79 3.79", "nuclei": [{"nucleus": "²H of atom 167", "is": "an H on metal", "neighbours_(and_how_many_O_each_metal_has)": "Ga at 1.67 Å (3 O), Ga at 1.85 Å (3 O); nearest O at 2.69 and 2.70 Å", "C_Q_MHz": {"r²SCAN": 0.074, "LAK": 0.076, "HSE06": 0.077}, "η": {"r²SCAN": 0.15, "LAK": 0.16, "HSE06": 0.16}}, {"nucleus": "¹⁷O of atom 75", "is": "the most changed O within 4 Å", "neighbours_(and_how_many_O_each_metal_has)": "Ga at 1.78 Å (3 O), Zn at 2.01 Å (5 O), In at 2.12 Å (5 O)", "from_the_defect_Å": 2.69, "in_the_perfect_film": "Ga at 1.88 Å (4 O), Ga at 2.00 Å (4 O), Zn at 2.12 Å (5 O), In at 2.29 Å (5 O)", "moved_from_there_Å": 0.29, "in_the_perfect_film_in_r²SCAN": {"C_Q_MHz": 2.72, "η": 0.59}, "C_Q_MHz": {"r²SCAN": 4.69, "LAK": 4.45, "HSE06": 4.88}, "η": {"r²SCAN": 0.89, "LAK": 0.88, "HSE06": 0.89}}, {"nucleus": "⁷¹Ga of atom 15", "is": "the nearest metal to an H on metal", "neighbours": "O at 1.81, 1.82 and 1.86 Å; H at 1.67 Å; nearest metal Zn at 2.85 Å", "from_the_defect_Å": 1.67, "in_the_perfect_film": "O at 1.81, 1.83, 1.83 and 1.88 Å; nearest metal Zn at 2.75 Å", "moved_from_there_Å": 0.07, "in_the_perfect_film_in_r²SCAN": {"C_Q_MHz": 15.2, "η": 0.57}, "C_Q_MHz": {"r²SCAN": 12.5, "LAK": 12.6, "HSE06": -13.1}, "η": {"r²SCAN": 0.96, "LAK": 0.95, "HSE06": 1.0}}], "other_atoms_within_4_Å": {"columns": "the atom (and its neighbours), its distance from the defect in Å, C_Q in MHz in the perfect film in r²SCAN, the same here in r²SCAN, LAK and HSE06, and η here in r²SCAN", "rows": ["Ga 16 (3 O and 1 H, was 4 O) 1.85 -15.7 -38.3 -38.4 -40.4 0.96", "Zn 53 (4 O, was 5 O) 2.16 21.1 51.2 52.1 51.2 0.30", "O 107 (InGaZn2) 2.60 1.85 -2.00 -1.93 -2.13 0.09", "O 138 (In2Ga) 2.71 4.12 3.84 3.55 4.03 0.96", "O 164 (InGaZn2) 2.81 4.58 3.50 3.29 3.62 0.72", "Ga 38 (4 O) 2.86 22.7 24.5 24.5 25.2 0.73", "O 97 (Ga2Zn) 2.87 6.20 5.62 5.31 5.76 0.63", "O 159 (InGa2) 2.91 4.83 4.63 4.29 4.86 0.24", "O 151 (InGaZn2) 2.92 -2.35 -2.76 -2.58 -2.94 0.66", "O 146 (Ga3) 3.00 5.90 5.90 5.47 6.14 0.38", "O 155 (GaZn2) 3.02 4.37 4.78 4.48 4.94 0.43", "O 93 (In2Ga2) 3.18 -3.30 -3.43 -3.29 -3.53 0.70", "O 129 (InGaZn2) 3.32 3.27 3.59 3.37 3.73 0.38", "Zn 67 (5 O) 3.34 -18.0 -15.6 -15.9 -16.0 0.74", "O 99 (InGaZn) 3.52 4.91 4.85 4.63 4.94 0.35", "Ga 22 (4 O) 3.67 11.3 10.6 10.7 11.2 0.14", "In 1 (6 O) 3.67 137 128 126 134 0.56"]}, "run_times": ["r²SCAN ground state, with core levels and field gradients, in VASP, 2 runs (168 atoms): 601 to 1,169 s each on 16 vCPUs (AMD EPYC, Intel Xeon).", "LAK ground state, with core levels and field gradients, in VASP (168 atoms): 540 s on 16 vCPUs (AMD EPYC).", "HSE06 ground state, with core levels and field gradients, in VASP (168 atoms): 5,587 s on 16 vCPUs (AMD EPYC)."]}